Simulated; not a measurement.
{"fragment": "Cu(Me-amd)", "formula": "CuC4H9N2", "abbreviations": {"Me-amd": "N,N'-dimethylacetamidinate, C4H9N2"}, "face": "θ-CuAl₂(101)", "about": "Part of a network of reactions for the thermal atomic layer deposition of CuAl2 on itself. The slab was cut from the crystal at rev-vdW-DF2's lattice (a = 6.044, c = 4.870 Å), and is 6.3 Å thick, with its lowest 42% of atoms held and Al and Cu outermost. In rev-vdW-DF2 its surface energy is 20% above that of the lowest face that was tried, (001), at chemical potentials midway between those of the film's equilibria with its two neighbouring solids. In rev-vdW-DF2's tests of this slab with Cl, CO and an adatom, a finer k-mesh than the energies' moved an energy of adsorption by up to 0.03 eV (2.5%), a wider cell (where the site was the same) by 0.01 eV (1.1%), and more held layers by 0.11 eV (10.4%), where the percentages are of those energies' mean size. By rev-vdW-DF2's static energies this ending would take up more Al even at the film's Al-poor limit, so a lone fragment here binds to a face that would probably be partly covered. The film is taken to be this form of the crystal, though it may grow in another, or be amorphous.", "method": "Plane-wave PAW DFT. rev-vdW-DF2 made the structures and vibrations, from starts that learned potentials proposed, and r²SCAN+rVV10, optB88-vdW and RPBE are single points on those structures. optB88-vdW is close kin to rev-vdW-DF2, so their agreement shows little, and RPBE has no dispersion, so it binds large fragments too weakly. A star marks what is adsorbed. Each fragment is alone in its cell on a clean face, where a film that grows is crowded and rough. Energies are electronic, with no zero-point energy unless they say so. The slab is Al48Cu24, with its lowest 30 atoms held, in a cell of 1.41 nm² by 25 Å, with a dipole correction. Its k-mesh is 2×2 shifted for structures and 3×3 shifted for energies, which are extrapolated from a Gaussian smearing of 0.2 eV. Each energy had a search for lower electronic states. rev-vdW-DF2's also tested for a magnet, and the other methods have spin only where it found one. Free molecules and solids were relaxed in rev-vdW-DF2 too, in cells and meshes of their own, and each method has one cutoff for them and the slab. Atoms count as bonded within 1.22 times the sum of their covalent radii plus 0.1 Å, and hollows of different stacking aren't told apart. Wavenumbers are with the slab held still, so by the reduced mass the stretch of a bond to one of its atoms is too low, by up to about half where that atom is much the lighter.", "search": "The learned potential PET-MAD relaxed 112 starts, which were made by bringing the free molecule down onto the face, so a form that lies behind a barrier isn't among them. It then tried 96 changes to the lowest. Another learned potential relaxed 144 more starts. DFT relaxed 5 of the proposed structures.", "known_errors": ["Against 9 binding energies of H, O and small molecules on Ru, Rh and Ir, derived from measurements, the mean absolute error was 0.33 eV (29% of the mean size) in rev-vdW-DF2, 0.49 (43%) in r²SCAN+rVV10, 0.33 (29%) in optB88-vdW and 0.29 (25%) in RPBE. In rev-vdW-DF2, all of them were too strong. RPBE's error is mostly that of NH₃ and two alkanes, which it binds too weakly or not at all. In rev-vdW-DF2, 7 differences between them of over 0.2 eV (0.61 on average) were 25% off, and 100% had the right sign. So rev-vdW-DF2 missed our pass mark (0.2 eV and 25%, with differences under 50% off and 85% right in sign). Trends between faces are barely tested. No measured case had a halogen, a precursor or a large ligand, or was on Mo or a compound.", "In all 26 whole reactions that were checked against tabulated enthalpies (of metal halides, carbonyls and RuO₄), all four methods put the way from the gaseous precursor to the film too far uphill, by a mean 1.6 to 1.9 eV a molecule (47% to 57% of the mean size). Their spread doesn't show this error, and how it's shared among the steps is unknown.", "A random 75 early fragments were searched again, about three times as hard and from another seed. In rev-vdW-DF2 that found a state over 0.1 eV lower (3% of a mean formation energy) in 6 of them, by at most 0.8 eV. The larger ones among them had had about 50 to 65 starts on PET-MAD, where later ones have 112."], "adsorption_energy_eV": {"reaction": "Cu(Me-amd)(g) → Cu(Me-amd)*", "rev-vdW-DF2": -4.76, "r²SCAN+rVV10": -5.46, "optB88-vdW": -4.77, "RPBE": -3.41, "range": "2.05 eV, 45% of their mean size (0.70 eV without RPBE)", "signs": "agree"}, "formation_energy_eV": {"reaction": "Cu(solid) + 4 CH4(g) + 2 NH3(g) → Cu(Me-amd)* + 6.5 H2(g)", "rev-vdW-DF2": 2.74, "r²SCAN+rVV10": 3.05, "optB88-vdW": 2.62, "RPBE": 4.55, "range": "1.93 eV, 60% of their mean size (0.43 eV without RPBE)", "signs": "agree"}, "desorption": {"about": "Whole, by detailed balance with an ideal gas, assuming that every collision sticks with no barrier, on 15 sites a nm². It may react sooner. The adsorbate's atoms vibrate harmonically on a rigid slab, with imaginary modes and those under 50 cm⁻¹ raised to that, which understates the entropy of what is loosely bound.", "°C": [200, 300, 400], "rev-vdW-DF2_zero_point_change_on_adsorbing_eV": 0.1, "free_energy_of_adsorption_at_10_Pa_eV": {"rev-vdW-DF2": [-3.19, -2.89, -2.58], "r²SCAN+rVV10": [-3.89, -3.59, -3.28], "optB88-vdW": [-3.2, -2.89, -2.59], "RPBE": [-1.84, -1.54, -1.23]}, "log10_rate_constant_per_s": {"rev-vdW-DF2": [-30.2, -21.6, -15.6], "r²SCAN+rVV10": [-37.6, -27.7, -20.8], "optB88-vdW": [-30.3, -21.7, -15.6], "RPBE": [-15.8, -9.7, -5.5], "range": [21.8, 18.0, 15.3], "range_without_RPBE": [7.4, 6.1, 5.2]}}, "in_rev-vdW-DF2": {"bonded": "Cu to 5 Al and 1 Cu; N to 1 Al", "bonds_to_the_slab_Å": {"Cu1–Al(s)": [2.4, 2.54, 2.59, 2.62, 2.73], "Cu1–Cu(s)": [2.6], "N6–Al(s)": [1.93]}, "own_bonds_Å": {"C2–N6": 1.47, "N6–C7": 1.37, "C7–C8": 1.51, "Cu1–N12": 1.97, "C7–N12": 1.31, "N12–C13": 1.47}, "bader_charge_e": -1.46, "bader_charges_e": {"Cu1": -0.76, "C2": 0.31, "N6": -1.35, "C7": 1.0, "C8": 0.01, "N12": -1.14, "C13": 0.33}, "work_function_eV": {"clean": 4.6, "with_it": 3.72}, "d_band_centre_of_the_bonded_atoms_when_clean_eV": -3.3, "largest_move_of_a_slab_atom_Å": 0.19, "wavenumbers_cm-1": "49 70 81 85 102 119 122 169 176 190 227 240 275 299 358 417 528 564 624 817 962 1005 1021 1075 1089 1110 1131 1146 1324 1355 1387 1405 1411 1422 1435 1437 1449 1460 1536 2907 2909 2951 2972 2973 2985 3026 3029 3061", "poses_and_their_eV_above_it_on_the_structures_mesh": [["Cu to 5 Al and 1 Cu; N to 1 Al", 0.0], ["Cu to 5 Al and 1 Cu; N to 1 Al", 0.2], ["Cu to 5 Al and 1 Cu; N to 1 Al (×2)", 0.27]], "structure_Å": "Cu1 0.00 0.00 0.32; C2 -2.47 -3.47 2.14; H3 -2.00 -4.45 2.32; H4 -3.29 -3.63 1.42; H5 -2.92 -3.11 3.08; N6 -1.54 -2.49 1.57; C7 -0.57 -2.00 2.40; C8 -0.23 -2.75 3.66; H9 -0.85 -2.41 4.51; H10 0.82 -2.62 3.93; H11 -0.42 -3.83 3.53; N12 0.06 -0.89 2.08; C13 1.07 -0.35 2.99; H14 2.01 -0.94 2.96; H15 1.32 0.67 2.69; H16 0.71 -0.33 4.03; Al(s) 0.44 0.42 -2.01; Al(s) -1.62 1.81 -0.56; Al(s) 1.50 -2.02 -0.76; Cu(s) 2.51 0.29 -0.31; Al(s) 1.11 2.36 -0.01; Al(s) -2.05 -1.48 0.00"}, "run_times": ["a search for a fragment's poses with the learned potential PET-MAD (88 atoms): 1,126 s on 16 vCPUs (Intel Xeon).", "relaxations with a learned potential, and not DFT (88 atoms): 40 s on one shared H100.", "rev-vdW-DF2 relaxation of a slab, 6 runs (72 to 88 atoms): 53 to 742 s each on 16 vCPUs (AMD EPYC, Intel Xeon).", "rev-vdW-DF2 single point on a slab, with a search for lower electronic states, 3 runs (72 to 88 atoms): 18 to 295 s each on 16 vCPUs (AMD EPYC, Intel Xeon).", "r²SCAN+rVV10 single point on a slab, with a search for lower electronic states, 2 runs (72 to 88 atoms): 263 to 322 s each on 16 vCPUs (AMD EPYC, Intel Xeon).", "optB88-vdW single point on a slab, with a search for lower electronic states, 2 runs (72 to 88 atoms): 32 to 102 s each on 16 vCPUs (Intel Xeon).", "RPBE single point on a slab, with a search for lower electronic states, 2 runs (72 to 88 atoms): 27 to 54 s each on 16 vCPUs (AMD EPYC, Intel Xeon).", "rev-vdW-DF2 force constants of an adsorbate by finite differences in the DFT code, 3 runs (88 atoms): 680 to 1,150 s each on 16 vCPUs (Intel Xeon)."]}